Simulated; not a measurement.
{"series": "Capture at the levels of Ge_Al–H_i in wurtzite AlN", "what_changes": "the charge", "about": "These values are gathered from the members' own records, and the series may have further members that aren't given here. A pair of members is compared in the methods that have both. The methods disagree on it if two put it in opposite orders, each by more than any stated margin, and it's otherwise too close to tell if one is within that margin. Signs are counted likewise. A percentage is null where the mean size is within the margin. Agreement between methods doesn't show that they're right.", "quantities": [{"quantity": "the level above the valence band, in eV", "methods_and_checks": ["DFT, in supercells of 120 to 224 sites, with the screened hybrid HSE06, r²SCAN with 1/ε∞ of exact exchange (DD-r²SCAN), the middle-range hybrid HISS and plain r²SCAN. Each has its own band edges and its own curves, along the line between the two charges' minima. A small v is a vacancy. HSE06's levels passed their lab check, missing 55 measured ones, mostly in Si, Ge and GaN, by 0.13 eV on average (10% of the gap), while HISS's and r²SCAN's failed it. HSE06's differences within a host missed by 0.14 eV, nearly their own mean size, its only three in oxides were about 0.4 eV too shallow, and no gate oxide or silicon nitride was checked."], "members": [{"member": "(+1/0)", "note": "+1 is never the stable charge. Its own record has further notes.", "HSE06": 1.77, "DD-r²SCAN": 2.26, "HISS": 2.2, "r²SCAN": 1.23}, {"member": "(0/-1)", "note": "-1 is never the stable charge.", "HSE06": 5.54, "DD-r²SCAN": 6.08, "HISS": 6.18, "r²SCAN": 4.84}, {"member": "(-1/-2)", "note": "-1 is never the stable charge. Its own record has further notes.", "HSE06": 4.65, "DD-r²SCAN": 5.23, "HISS": 5.14, "r²SCAN": 4.15}], "agreement": {"margin": 0.03, "all methods": {"on_each_member's_sign": {"agree": 3, "disagree": 0}, "on_each_pair's_order": {"agree": 3, "disagree": 0}}, "DD-r²SCAN against HSE06": {"on_each_member's_sign": {"agree": 3, "disagree": 0}, "on_each_pair's_order": {"agree": 3, "disagree": 0}, "mean_difference": 0.537, "mean_absolute_difference_as_percent_of_the_mean_size": 13.5, "mean_absolute_difference_in_changes_between_members_as_percent_of_their_mean_size": 2.4}, "HISS against HSE06": {"on_each_member's_sign": {"agree": 3, "disagree": 0}, "on_each_pair's_order": {"agree": 3, "disagree": 0}, "mean_difference": 0.52, "mean_absolute_difference_as_percent_of_the_mean_size": 13.0, "mean_absolute_difference_in_changes_between_members_as_percent_of_their_mean_size": 5.6}, "r²SCAN against HSE06": {"on_each_member's_sign": {"agree": 3, "disagree": 0}, "on_each_pair's_order": {"agree": 3, "disagree": 0}, "mean_difference": -0.58, "mean_absolute_difference_as_percent_of_the_mean_size": 14.5, "mean_absolute_difference_in_changes_between_members_as_percent_of_their_mean_size": 5.3}}}, {"quantity": "the mean of the two charges' relaxation energies, in eV", "methods_and_checks": ["DFT, in supercells of 120 to 224 sites, with the screened hybrid HSE06, r²SCAN with 1/ε∞ of exact exchange (DD-r²SCAN), the middle-range hybrid HISS and plain r²SCAN. Each has its own band edges and its own curves, along the line between the two charges' minima. A small v is a vacancy. These missed their lab check: 20 in HSE06, mostly in GaN, were too large by 0.17 eV on average (53% of their mean), as an offset and not a factor, though changes within a host were good to 28%."], "members": [{"member": "(+1/0)", "note": "+1 is never the stable charge. Its own record has further notes.", "HSE06": 1.35, "DD-r²SCAN": 1.46, "HISS": 1.52, "r²SCAN": 1.25}, {"member": "(0/-1)", "note": "-1 is never the stable charge. HSE06's, DD-r²SCAN's, HISS's and r²SCAN's rest on an extended curve.", "HSE06": 1.21, "DD-r²SCAN": 1.41, "HISS": 1.46, "r²SCAN": 1.26}, {"member": "(-1/-2)", "note": "-1 is never the stable charge. Its own record has further notes.", "HSE06": 1.32, "DD-r²SCAN": 1.37, "HISS": 1.44, "r²SCAN": 1.25}], "agreement": {"margin": 0.03, "all methods": {"on_each_member's_sign": {"agree": 3, "disagree": 0}, "on_each_pair's_order": {"agree": 0, "too_close_to_tell": 2}}, "DD-r²SCAN against HSE06": {"on_each_member's_sign": {"agree": 3, "disagree": 0}, "mean_absolute_difference_as_percent_of_the_mean_size": 9.3, "mean_absolute_difference_in_changes_between_members_as_percent_of_their_mean_size": 107.1}, "HISS against HSE06": {"on_each_member's_sign": {"agree": 3, "disagree": 0}, "on_each_pair's_order": {"disagree": 0, "too_close_to_tell": 2}, "mean_absolute_difference_as_percent_of_the_mean_size": 13.9, "mean_absolute_difference_in_changes_between_members_as_percent_of_their_mean_size": 92.9}, "r²SCAN against HSE06": {"on_each_member's_sign": {"agree": 3, "disagree": 0}, "on_each_pair's_order": {"agree": 0, "disagree": 0, "too_close_to_tell": 3}, "mean_difference": -0.04, "mean_absolute_difference_as_percent_of_the_mean_size": 5.7, "mean_absolute_difference_in_changes_between_members_as_percent_of_their_mean_size": 107.1}}}, {"quantity": "the classical barrier to capturing an electron, in eV, where the level is in the gap and the curves give one under 2.5", "methods_and_checks": ["DFT, in supercells of 120 to 224 sites, with the screened hybrid HSE06, r²SCAN with 1/ε∞ of exact exchange (DD-r²SCAN), the middle-range hybrid HISS and plain r²SCAN. Each has its own band edges and its own curves, along the line between the two charges' minima. A small v is a vacancy. These missed their lab check: half of 16 in HSE06 were 0.12 to 2.3 eV where the measured activation energy is under 0.09, so a high one doesn't show that the real capture is slow."], "members": [{"member": "(+1/0)", "note": "+1 is never the stable charge. Its own record has further notes."}, {"member": "(0/-1)", "note": "-1 is never the stable charge. DD-r²SCAN's and r²SCAN's rest on an extended curve."}, {"member": "(-1/-2)", "note": "-1 is never the stable charge. Its own record has further notes.", "HSE06": 0.06, "DD-r²SCAN": 0.0, "HISS": 0.0, "r²SCAN": 0.09}]}]}